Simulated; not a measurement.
{"formula": "C15H17F2NO2", "space_group": "P2_1", "property": "band gap", "method": {"name": "HSE06, without phonons or spin–orbit coupling, but for the values that name the coupling", "program": "dft", "known_error": ""}, "notes": ["Coordinates of k are in the reciprocal axes of the conventional cell."], "structure": {"cell": {"a": 7.509, "b": 7.497, "c": 11.363, "beta": 93.56}, "sites": [["C", "2a", 0.0175, -0.0132, 0.1323], ["C", "2a", 0.0372, 0.2973, 0.2063], ["C", "2a", 0.0953, 0.4406, 0.7863], ["C", "2a", 0.0997, 0.1627, 0.133], ["C", "2a", 0.1144, 0.4658, 0.2068], ["C", "2a", 0.1286, 0.7639, 0.7271], ["C", "2a", 0.1365, 0.5661, 0.6886], ["C", "2a", 0.239, 0.2001, 0.0606], ["C", "2a", 0.2524, 0.5, 0.1348], ["C", "2a", 0.2761, 0.4403, 0.5182], ["C", "2a", 0.2895, 0.8168, 0.8088], ["C", "2a", 0.3126, 0.3686, 0.0614], ["C", "2a", 0.3834, 0.9568, 0.364], ["C", "2a", 0.4465, 0.4448, 0.701], ["C", "2a", 0.4465, 0.4485, 0.4541], ["H", "2a", 0.0278, 0.5527, 0.6194], ["H", "2a", 0.0538, 0.8929, 0.0651], ["H", "2a", 0.0671, 0.5707, 0.2626], ["H", "2a", 0.1522, 0.3075, 0.7865], ["H", "2a", 0.1692, 0.505, 0.4647], ["H", "2a", 0.2241, 0.8506, 0.5806], ["H", "2a", 0.2358, 0.2996, 0.5299], ["H", "2a", 0.2801, 0.9589, 0.8284], ["H", "2a", 0.2953, 0.7418, 0.8914], ["H", "2a", 0.2901, 0.0988, 0.0037], ["H", "2a", 0.2751, 0.8856, 0.3158], ["H", "2a", 0.3445, 0.097, 0.374], ["H", "2a", 0.4125, 0.794, 0.7649], ["H", "2a", 0.418, 0.3024, 0.7162], ["H", "2a", 0.4336, 0.3698, 0.3733], ["H", "2a", 0.4671, 0.5082, 0.7871], ["H", "2a", 0.4756, 0.5874, 0.4328], ["O", "2a", 0.1199, 0.8744, 0.6257], ["O", "2a", 0.4057, 0.8743, 0.477], ["N", "2a", 0.3024, 0.5321, 0.6309], ["F", "2a", 0.3298, 0.6616, 0.1341], ["F", "2a", 0.4429, 0.4087, 0.9901]], "relaxed_in": "r²SCAN+rVV10", "starting_structure": "a measured one from the Crystallography Open Database"}, "values": {"band_gap_eV": 3.76, "gap_type": "direct", "valence_top_at": "zone-boundary point k = (0.5, 0, −0.5)", "conduction_bottom_at": "zone-boundary point k = (0.5, 0, −0.5)", "least_direct_gap_eV": 3.76, "band_gap_with_spin_orbit_eV": 3.76}, "ground_state": {"method": "r²SCAN+rVV10", "program": "dft", "energy_above_hull_meV_per_atom": 253, "band_gap_eV": 2.79, "magnetic_order": "none"}, "notes_on_the_results": {"notes": ["Spin–orbit coupling doesn't change the gap in r²SCAN on this structure, and so is taken not to change HSE06's.", "The remaining notes are on the crystal's structure and ground state.", "Its volume ends 7% smaller than in the measured structure from which it began. The calculation leaves out thermal and zero-point expansion."]}, "run_times": {"this_property": ["HSE06 single point with band energies (74 atoms, 18 k-points, bands at 6 k-points): 45 s on 32 vCPUs (Intel Xeon).", "r²SCAN single point, 2 runs (74 atoms): 17 s (75 k-points) and 18 s (18 k-points) on 16 vCPUs.", "r²SCAN single point with band energies, 2 runs (74 atoms, 18 k-points): 19 s (bands at 28 k-points) and 58 s (bands at 70 k-points) on 16 vCPUs.", "r²SCAN+SOC single point with band energies (74 atoms, 18 k-points, with a search for the band edges over many further k-points): 2.1 min on 16 vCPUs (AMD EPYC).", "Together these used 87 vCPU-minutes.", "Of these, the runs added for a study of the band edges with spin–orbit coupling (methods run: r²SCAN, r²SCAN+SOC) used 63 vCPU-minutes.", "A calculation may also rest on runs that weren't added for it."]}}